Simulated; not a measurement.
{"reaction": "[Fe(H₂O)₆]³⁺ + SO₃²⁻ ⇌ [Fe(SO₃)(H₂O)₅]⁺ + H₂O", "what": "Binding of SO₃²⁻, to give Fe(III) with 1 × sulfite, at a net charge of +1", "ligand": {"name": "sulfite", "as_a_neutral_molecule": "H₂SO₃", "SMILES_without_its_movable_protons,_and_with_its_donors_numbered": "[O-:1][S:4]([O-:2])=[O:3]"}, "about": "An equilibrium in water at 25 °C and infinite dilution, of the sort that decides what wet etches, cleans and polishes dissolve and keep in solution. A complex here has one central atom, and is given in its lowest form found, with whatever number of bound waters that has. Ions and ligands are crossed to fill series, so many of these species would really precipitate, polymerise or react further, or form too slowly to be seen, and none of that is considered.", "series": ["Binding of SO₃²⁻, to give M(III) with 1 × sulfite, at a net charge of +1", "Binding of L, with a charge of −2, to give Fe(III) with 1 × L, at a net charge of +1", "Binding of SO₃²⁻, to give Fe(III) with n × sulfite, at a net charge of +3 − 2n"], "method": {"solvent": "There are two models of the water, both inside a continuum. The fuller one gives each solute 12 explicit outer waters, beyond any that are bound to its centre. The other has no outer waters. The continuum has no hydrogen bonds, and hydrates small or highly charged ions too weakly, so without outer waters a reaction that neutralises charge is often too favourable by many powers of ten.", "structures": "The learned potential OrbMol-v2, with a cheap continuum and corrections from DFT, searched the number of bound waters, the donors, the protons' places, the shape and the conformation. The lowest forms were then relaxed in B3LYP-D4 by PySCF, in C-PCM water with SMD's radii, with def2-SVP on H to F, def2-TZVP on heavier atoms (less the main groups' f functions), and diffuse functions on N, chalcogens and halogens. They were ranked by their free energy in ωB97M-V, the main method, less 8 kJ/mol for each bound water, which is our estimate of its gain from outer waters. The lowest was given outer waters, as were any close second and any likely form with one or two more bound waters, which may last only among outer ones. The lowest of those was then taken, by that method and the potential's vibrations, or by DFT's own where those were in doubt. It's used in every method. The model with no outer waters uses the form from which that cluster was begun, which needn't be its own lowest. Except under its clusters, a species is described below as it is with no outer waters.", "outer_waters": "The learned potential searched about 250 arrangements of the outer waters on that form, and B3LYP-D4 relaxed the whole of the likeliest cluster in which the solute keeps its protons and ligands. Its vibrations are from one-sided differences of DFT's forces, less the potential's estimate of their anharmonic error. A solute X has the chemical potential of X(H₂O)₁₂, less that of (H₂O)₁₂ at a twelfth of the liquid's concentration. One minimum so stands for the liquid's many arrangements. Bound waters may come off as it relaxes, which leaves more than 12 outer ones, and those further ones are subtracted at water's own chemical potential. The solute's conformation isn't searched again among the waters, so it may keep an inner hydrogen bond that they would really open. A free ligand, or an ion with only water's ligands, usually has the mean of two or three independent searches. Any CCSD(T) value with outer waters is ωB97M-V's, plus what CCSD(T) changes in the reaction without them, in which each proton is for this counted as H₃O⁺ less H₂O. There is none if a species has another form among the waters.", "free_energies": "All methods share the terms for nuclear motion: a rigid rotor with B3LYP-D4's unscaled harmonic vibrations, from differences of its forces, with Grimme's free-rotor entropy for modes under about 100 cm⁻¹. Small imaginary wavenumbers, which waters' nearly free turns often give, count as real. The terms include the spin's multiplicity and the symmetry number, which for a complex and its clusters is that of its donors on the nearest ideal polyhedron, halved if it's chiral and its ligand isn't. A linear complex has the whole molecule's, if that is larger. Other forms, conformers and orbital degeneracy aren't counted. Solutes are at 1 mol/L, and water is the pure liquid.", "stand_ins": "So it searched again, with a closed-shell element standing in for the centre, for the forms of [Fe(SO₃)(H₂O)₅]⁺. DFT relaxed both results with the real element, and the second was taken if it was clearly lower or a new form.", "energies": "Final energies are single points by PySCF, in the def2-TZVPD basis with density fitting, in SMD's continuum of water at 25 °C, with SMD18's radii for Br and I and at least 2 Å for each metal. Elements past Kr have def2's scalar-relativistic core potentials, and there is no other relativity, no spin–orbit coupling and no counterpoise correction. The second continuum is C-PCM, with 1.2 times the van der Waals radii (1.32 Å for H, and at least 2.4 Å for metals) and no surface tensions. The values in a vacuum are on the same structures. There most ions with two or more negative charges don't bind their last electrons, which only the basis holds in. Open shells are unrestricted. Several fillings of the centre's open shell were tried where its levels lie close.", "water": "With outer waters, a water molecule's chemical potential is the step from (H₂O)₁₂ to (H₂O)₁₃, by the means of about 16 searches of each. Without them, it's that of one molecule in the continuum, at 55.34 mol/L.", "properties": "Charges, spins and Wiberg's bond orders are of ωB97M-V's orbitals in SMD, in intrinsic atomic orbitals that are built on the free atoms' Hartree–Fock orbitals. The frontier levels are that calculation's too, where the lowest empty one is often a diffuse state, and the dipole is about the centre of mass.", "tests": "Of 464 species that were searched again with twice the starts, 13 came out over 14 kJ/mol lower with outer waters, which is 2.5 powers of ten in a constant, and 13 as much higher. The largest fall was 25 kJ/mol. Of 925 searches of outer waters on ions that had several, 1 ended over 25 kJ/mol above their middle one, or the lower of two. Such a stray is left out, but wouldn't be noticed in a complex with a ligand, which nearly always has only one. In 189 reactions with no outer waters, ωB97M-V/def2-QZVPPD was 2.9 kJ/mol from the main method on average (4.2% of their free energies' mean size). In 189 reactions with no outer waters, ωB97M-V by Psi4 was 0.9 kJ/mol from the main method on average (1.3% of their free energies' mean size).", "runs": "The runs below include those on rival forms, whose warnings needn't apply to the forms that are used."}, "results": [{"model": "with 12 outer waters", "equation": "[Fe(H₂O)₆]³⁺ + SO₃²⁻ ⇌ [Fe(SO₃)(H₂O)₅]⁺ + H₂O", "known_error": "Against 553 binding constants that were measured, or follow from measured constants, ωB97M-V's values with 12 outer waters were 2.5 powers of ten off on average (50% of their mean size), with a mean error of +1.8. The other methods' average misses were: PBE0-D3(BJ) 3.3, r²SCAN-D4 2.9, CCSD(T) 2.5 (on 131). Between like-charged cases that differ only in the ion or the ligand, the 2741 changes were off by 67% of their measured mean size, and 92% of the 1754 of a power of ten or more had the right sign. Within one oxidation state, the 2708 changes were off by 67% of their measured mean size, and 92% of the 1736 of a power of ten or more had the right sign. The check of ωB97M-V, whose marks were 2 powers of ten, 50% and 85%, was missed. For the 172 with a ligand that we class, like this one, as binding by two donors, the mean error was +2.3, with a standard deviation of 1.8. For the 22 with this case's charges, the mean error was +1.6, with a standard deviation of 1.7. For the 19 with this ion, the mean error was +2.4, with a standard deviation of 4.2. Too few have this ligand to give an error for those.", "scatter": "Independent searches of one solute's outer waters scatter by about 6 kJ/mol, which here is a standard deviation of about 1.3 in the value.", "log₁₀ K of binding": {"ωB97M-V": 10.5, "PBE0-D3(BJ)": 11.6, "r²SCAN-D4": 11.6}, "agreement": "The 3 methods agree in sign, and span 1.1, or 10% of ωB97M-V's value. They share the structures and the model of the water, whose errors aren't in that spread."}, {"model": "with no outer waters", "equation": "[Fe(H₂O)₆]³⁺ + SO₃²⁻ ⇌ [Fe(SO₃)(H₂O)₅]⁺ + H₂O", "known_error": "Against 553 binding constants that were measured, or follow from measured constants, ωB97M-V's values with no outer waters were 9.3 powers of ten off on average (185% of their mean size), with a mean error of +9.3. The other methods' average misses were: PBE0-D3(BJ) 10.0, r²SCAN-D4 10.1, LC-ωPBE-D3(BJ) 10.4, CCSD(T) 9.1 (on 188). Between like-charged cases that differ only in the ion or the ligand, the 2741 changes were off by 121% of their measured mean size, and 93% of the 1754 of a power of ten or more had the right sign. Within one oxidation state, the 2708 changes were off by 120% of their measured mean size, and 93% of the 1736 of a power of ten or more had the right sign. The check of ωB97M-V, whose marks were 2 powers of ten, 50% and 85%, was missed. For the 172 with a ligand that we class, like this one, as binding by two donors, the mean error was +9.8, with a standard deviation of 4.6. For the 22 with this case's charges, the mean error was +14.4, with a standard deviation of 6.3. For the 19 with this ion, the mean error was +18.2, with a standard deviation of 9.7. Too few have this ligand to give an error for those.", "log₁₀ K of binding": {"ωB97M-V": 28.9, "PBE0-D3(BJ)": 30.8, "r²SCAN-D4": 33.2, "LC-ωPBE-D3(BJ)": 29.5}, "agreement": "The 4 methods agree in sign, and span 4.3, or 15% of ωB97M-V's value. They share the structures and the model of the water, whose errors aren't in that spread.", "in_another_continuum": {"ωB97M-V in C-PCM": 42.3}}], "free_energy's_parts_kJ_per_mol": {"ωB97M-V energy in a vacuum": -2638.3, "ωB97M-V SMD solvation": 2455.1, "B3LYP-D4 nuclear motion, with spin and symmetry": 18.2, "total with no outer waters": -165.0, "ωB97M-V change to the model with outer waters": 105.3, "total with 12 outer waters": -59.7}, "species": [{"species": "[Fe(H₂O)₆]³⁺", "spin": "sextet", "spins_tried": ["sextet"], "ωB97M-V_⟨S²⟩": 8.754, "coordination_number": 6, "shape": "octahedral", "bonds_to_the_centre": [{"donor": "H₂O", "B3LYP-D4_lengths_Å": [2.031, 2.032, 2.033, 2.034, 2.035, 2.036], "ωB97M-V_bond_orders": [0.27, 0.26, 0.27, 0.27, 0.27, 0.27]}], "ωB97M-V_charges_e": {"Fe": 2.03, "H₂O, on average": 0.16}, "ωB97M-V_spin_on_the_centre": 4.42, "most_positive_proton": {"on": "O", "ωB97M-V_charge_e": 0.46, "B3LYP-D4_bond_length_Å": 0.974}, "ωB97M-V_levels_eV": {"highest filled": -12.939, "lowest empty": -2.692}, "ωB97M-V_dipole_D": 3.85, "ωB97M-V_SMD_solvation_energy_kJ_per_mol": -1959.8, "B3LYP-D4_zero_point_energy_kJ_per_mol": 389.2, "symmetry_number": 24, "searched": {"relaxations by the learned potential": 264, "constitutions ranked by DFT": 7, "forms that DFT began to relax": 4}, "its_clusters_with_outer_waters": [{"hydrogen_bonds_given_to_the_outer_waters": 12, "hydrogen_bonds_taken_from_them": 2, "ωB97M-V_charge_on_them_e": 1.03, "B3LYP-D4_bonds_to_the_centre_Å": {"H₂O": [2.023, 2.024, 2.038, 2.044, 2.055, 2.057]}, "ωB97M-V_chemical_potential_less_that_with_no_outer_waters_kJ_per_mol": -102.1}, {"hydrogen_bonds_given_to_the_outer_waters": 12, "hydrogen_bonds_taken_from_them": 1, "ωB97M-V_charge_on_them_e": 1.04, "B3LYP-D4_bonds_to_the_centre_Å": {"H₂O": [2.01, 2.022, 2.025, 2.03, 2.066, 2.083]}, "ωB97M-V_chemical_potential_less_that_with_no_outer_waters_kJ_per_mol": -101.3}, {"hydrogen_bonds_given_to_the_outer_waters": 12, "hydrogen_bonds_taken_from_them": 1, "ωB97M-V_charge_on_them_e": 1.06, "B3LYP-D4_bonds_to_the_centre_Å": {"H₂O": [2.021, 2.022, 2.025, 2.046, 2.066, 2.074]}, "ωB97M-V_chemical_potential_less_that_with_no_outer_waters_kJ_per_mol": -102.6}]}, {"species": "SO₃²⁻", "spin": "singlet", "ωB97M-V_most_negative_donor's_charge_e": -1.2, "ωB97M-V_levels_eV": {"highest filled": -7.497, "lowest empty": 1.403}, "ωB97M-V_dipole_D": 2.82, "ωB97M-V_SMD_solvation_energy_kJ_per_mol": -1006.7, "B3LYP-D4_zero_point_energy_kJ_per_mol": 24.2, "symmetry_number": 3, "searched": {"relaxations by the learned potential": 176, "constitutions ranked by DFT": 1, "forms that DFT began to relax": 4}, "its_clusters_with_outer_waters": [{"hydrogen_bonds_given_to_the_outer_waters": 0, "hydrogen_bonds_taken_from_them": 9, "ωB97M-V_charge_on_them_e": -0.74, "ωB97M-V_chemical_potential_less_that_with_no_outer_waters_kJ_per_mol": -51.6}, {"hydrogen_bonds_given_to_the_outer_waters": 0, "hydrogen_bonds_taken_from_them": 8, "ωB97M-V_charge_on_them_e": -0.67, "ωB97M-V_chemical_potential_less_that_with_no_outer_waters_kJ_per_mol": -49.1}, {"hydrogen_bonds_given_to_the_outer_waters": 0, "hydrogen_bonds_taken_from_them": 9, "ωB97M-V_charge_on_them_e": -0.72, "ωB97M-V_chemical_potential_less_that_with_no_outer_waters_kJ_per_mol": -54.0}]}, {"species": "[Fe(SO₃)(H₂O)₅]⁺", "spin": "sextet", "spins_tried": ["sextet"], "ωB97M-V_⟨S²⟩": 8.756, "coordination_number": 6, "shape": "octahedral", "opposite_each_other": ["H₂O and H₂O", "H₂O and H₂O", "H₂O and O of SO₃"], "bonds_to_the_centre": [{"donor": "O of SO₃", "B3LYP-D4_lengths_Å": [1.865], "ωB97M-V_bond_orders": [0.61]}, {"donor": "H₂O", "B3LYP-D4_lengths_Å": [2.063, 2.083, 2.087, 2.095, 2.13], "ωB97M-V_bond_orders": [0.25, 0.24, 0.21, 0.21, 0.17]}], "ωB97M-V_charges_e": {"Fe": 1.91, "SO₃": -1.35, "H₂O, on average": 0.09}, "ωB97M-V_spin_on_the_centre": 4.32, "most_positive_proton": {"on": "O", "ωB97M-V_charge_e": 0.449, "B3LYP-D4_bond_length_Å": 0.973}, "ωB97M-V_levels_eV": {"highest filled": -9.383, "lowest empty": -1.61}, "ωB97M-V_dipole_D": 25.08, "ωB97M-V_SMD_solvation_energy_kJ_per_mol": -480.7, "B3LYP-D4_zero_point_energy_kJ_per_mol": 355.9, "symmetry_number": 4, "searched": {"relaxations by the learned potential": 660, "constitutions ranked by DFT": 91, "forms that DFT began to relax": 16}, "other_forms": [{"form": "[Fe(SO₃)(H₂O)₅]⁺", "spin": "sextet", "shape": "octahedral", "donors": {"O of SO₃": 1, "H₂O": 5}, "free_energy_above_it_with_no_outer_waters_kJ_per_mol": {"ωB97M-V": -7.0, "PBE0-D3(BJ)": -4.5, "r²SCAN-D4": 30.9, "LC-ωPBE-D3(BJ)": -33.3}}, {"form": "[Fe(SO₃)(H₂O)₄]⁺", "spin": "sextet", "shape": "octahedral", "donors": {"O of SO₃": 2, "H₂O": 4}, "free_energy_above_it_with_no_outer_waters_kJ_per_mol": {"ωB97M-V": -8.1, "PBE0-D3(BJ)": -3.8, "r²SCAN-D4": -2.3, "LC-ωPBE-D3(BJ)": -9.1}}, {"form": "[Fe(HSO₃)(OH)(H₂O)₄]⁺", "spin": "sextet", "shape": "octahedral", "donors": {"O of HSO₃": 1, "H₂O": 4, "OH": 1}, "the_ligands'_movable_protons_are_on": {"O": 1}, "free_energy_above_it_with_no_outer_waters_kJ_per_mol": {"ωB97M-V": 4.5, "PBE0-D3(BJ)": 9.5, "r²SCAN-D4": 12.2, "LC-ωPBE-D3(BJ)": 6.8}}, {"form": "[Fe(SO₃)(H₂O)₄]⁺", "spin": "sextet", "shape": "octahedral", "donors": {"O of SO₃": 2, "H₂O": 4}, "free_energy_above_it_with_no_outer_waters_kJ_per_mol": {"ωB97M-V": 8.1, "PBE0-D3(BJ)": 11.9, "r²SCAN-D4": 46.0, "LC-ωPBE-D3(BJ)": -20.0}}], "B3LYP-D4_harmonic_wavenumbers_cm⁻¹": "41 60 84 91 103 115 141 144 154 163 167 182 200 235 254 284 297 354 356 365 382 396 410 418 429 440 444 472 553 604 625 638 644 645 662 921 962 990 997 1564 1570 1573 1574 1585 3010 3032 3725 3728 3737 3770 3775 3804 3806 3816", "B3LYP-D4_atoms_Å": "Fe 0.000 0.000 0.000; O 2.457 -2.401 -0.033; S 2.932 -1.095 -0.625; O 1.864 -0.015 0.035; O 2.545 -1.055 -2.084; O -0.101 -2.045 0.381; O -0.257 2.040 -0.400; O -0.167 0.506 2.018; O -2.125 -0.133 -0.071; O 0.022 -0.356 -2.032; H -0.733 2.264 -1.218; H 0.540 0.191 2.607; H -2.634 0.658 0.174; H 0.846 -2.379 0.295; H -0.621 -0.998 -2.374; H -0.412 -2.287 1.270; H 0.945 -0.686 -2.263; H -1.010 0.314 2.464; H -2.549 -0.883 0.378; H -0.655 2.578 0.306", "its_clusters_with_outer_waters": [{"hydrogen_bonds_given_to_the_outer_waters": 8, "hydrogen_bonds_taken_from_them": 4, "ωB97M-V_charge_on_them_e": 0.48, "B3LYP-D4_bonds_to_the_centre_Å": {"O of SO₃": [1.942], "H₂O": [2.022, 2.033, 2.069, 2.092, 2.101]}, "ωB97M-V_chemical_potential_less_that_with_no_outer_waters_kJ_per_mol": -57.3}], "the_first_cluster's_B3LYP-D4_atoms_Å": "Fe 0.000 0.000 0.000; O 3.118 -1.573 0.518; S 3.237 -0.228 -0.183; O 1.859 0.509 0.237; O 3.065 -0.475 -1.669; O 0.455 -1.941 0.633; O -0.615 1.889 -0.580; O -0.548 0.605 1.863; O -1.920 -0.770 -0.367; O 0.415 -0.502 -1.914; H -0.374 2.142 -1.519; H -0.062 0.253 2.659; H -2.565 -0.034 -0.522; H 1.445 -2.007 0.676; H -0.182 -0.995 -2.553; H 0.094 -2.232 1.513; H 1.376 -0.663 -2.081; H -1.516 0.685 2.077; H -2.299 -1.290 0.391; H -0.300 2.631 0.023; O -3.390 1.527 -0.448; H -3.533 1.398 0.514; H -2.490 1.914 -0.495; O -2.951 -1.963 1.822; H -3.584 -2.694 1.779; H -2.176 -2.287 2.344; O 3.199 -1.357 3.269; H 3.230 -1.433 2.285; H 3.960 -0.806 3.507; O 2.536 1.616 -3.439; H 2.801 0.933 -2.781; H 3.174 2.337 -3.328; O 0.771 -0.433 3.926; H 1.709 -0.708 3.729; H 0.778 -0.011 4.798; O -3.198 0.718 2.257; H -3.319 -0.261 2.231; H -3.563 1.015 3.105; O 0.264 3.817 0.998; H -0.425 4.127 1.605; H 0.929 3.355 1.569; O 2.148 2.313 2.309; H 2.080 1.626 1.607; H 1.762 1.890 3.092; O -0.595 -2.592 3.026; H -0.157 -1.879 3.554; H -0.366 -3.432 3.450; O -0.032 2.439 -3.100; H -0.061 3.375 -3.349; H 0.907 2.145 -3.248; O -1.286 -1.502 -3.634; H -1.809 -0.658 -3.634; H -1.876 -2.170 -3.253; O -2.412 0.981 -3.511; H -2.873 1.071 -2.660; H -1.585 1.501 -3.403"}], "run_times": ["a search by a learned potential (OrbMol-v2, with a cheap continuum), with single points by B3LYP-D4 in C-PCM water in PySCF, 3 runs (3 to 22 atoms): 18 to 140 s each on 8 vCPUs (AMD EPYC, Intel Xeon).", "relaxation of the likeliest forms by B3LYP-D4 in C-PCM water, in PySCF, 4 runs (17 to 22 atoms): 554 to 2,738 s each on 8 vCPUs (AMD EPYC).", "a search by a learned potential (OrbMol-v2, with a cheap continuum), with single points and forces by B3LYP-D4 in C-PCM water in PySCF (22 atoms): 166 s on 8 vCPUs (AMD EPYC).", "relaxation of the likeliest forms by B3LYP-D4 in C-PCM water, in PySCF, 2 runs (3 to 4 atoms): 17 to 356 s each on 4 vCPUs (AMD EPYC).", "vibrations by B3LYP-D4 in C-PCM water, in PySCF, 2 runs (3 to 4 atoms): 5 to 20 s each on 4 vCPUs (AMD EPYC).", "def2-TZVPD single points in PySCF, in four functionals in SMD water, and in ωB97M-V also in C-PCM and a vacuum, 14 runs (3 to 22 atoms): 11 to 1,174 s each on 4 vCPUs (AMD EPYC, Intel Xeon).", "vibrations by B3LYP-D4 in C-PCM water, in PySCF, 6 runs (17 to 20 atoms): 302 to 662 s each on 16 vCPUs (AMD EPYC).", "a search of outer waters by a learned potential (OrbMol-v2, with a cheap continuum), 8 runs (40 to 56 atoms): 334 to 1,755 s each on 32 vCPUs (AMD EPYC, Intel Xeon).", "relaxation with outer waters by B3LYP-D4 in C-PCM water, in PySCF, 6 runs (40 to 55 atoms): 340 to 1,444 s each on 16 vCPUs (AMD EPYC, Intel Xeon).", "vibrations with outer waters by B3LYP-D4 in C-PCM water, in PySCF, 16 runs (40 to 56 atoms): 1,008 to 2,462 s each on 32 vCPUs (AMD EPYC, Intel Xeon).", "def2-TZVPD single points in PySCF, in three functionals in SMD water, 3 runs (55 atoms): 1,292 to 1,897 s each on 16 vCPUs (AMD EPYC).", "def2-TZVPD single points in PySCF, in three functionals in SMD water, 3 runs (40 atoms): 898 to 1,031 s each on 8 vCPUs (AMD EPYC).", "a search by a learned potential (OrbMol-v2, with a cheap continuum), with single points and forces by B3LYP-D4 in C-PCM water in PySCF, 2 runs (20 to 23 atoms): 557 to 617 s each on 16 vCPUs (AMD EPYC).", "a search by a learned potential (OrbMol-v2, with a cheap continuum and a closed-shell stand-in for the centre), with single points and forces by B3LYP-D4 in C-PCM water in PySCF (20 atoms): 520 s on 16 vCPUs (AMD EPYC).", "relaxation with outer waters by B3LYP-D4 in C-PCM water, in PySCF, 2 runs (56 atoms): 1,373 to 2,453 s each on 32 vCPUs (AMD EPYC, Intel Xeon).", "def2-TZVPD single points in PySCF, in three functionals in SMD water, 2 runs (56 atoms): 1,396 to 2,123 s each on 32 vCPUs (AMD EPYC)."]}